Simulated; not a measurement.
{"formula": "Ga2S3", "space_group": "R-3m", "property": "orbital make-up of the electronic states", "method": {"name": "r²SCAN+rVV10, with Löwdin's projections of the states", "program": "our DFT code", "known_error": "In our tests on 61 crystals, our DFT code and VASP agreed within 0.05 eV on a centre and 1 point on a share nine times in ten, but another choice of orbitals often changes a share by 10 to 60% of itself, and typically moves a centre by 0.1 eV, or by 0.3 for an early metal's d and 0.7 for a metal's p."}, "notes": ["Our DFT code projects the states on free atoms' orbitals, made orthogonal by Löwdin's method, and our own script averages over energy, so counts and shares are approximate.", "A shell's centre is the mean energy of the middle 80% of its filled states, over all its element's atoms, and its marks are the means around their 10% and 90% points. Its count includes its share of the bonds, so a formally empty shell has one too.", "Energies are from the valence-band top, and states are counted down to −17 eV. A shell may have gaps between its marks, so its centre is a mean and needn't be a level. Weight in a distant band can pull a mark far out, and the centre too.", "The shares of the highest filled and the lowest empty state are means over any states that are degenerate with them. Those within 0.3 eV can differ, since a flatter band nearby can outweigh that state.", "The rest of the states lies in shells that aren't named, such as most elements' outer s, or in no orbital, as between the atoms."], "caution": "The crystal's structure or ground state is in some doubt; see the notes after the results.", "structure": {"cell": {"a": 3.527, "c": 26.258}, "sites": [["Ga", "6c", 0, 0, 0.3979], ["S", "3a", 0, 0, 0], ["S", "6c", 0, 0, 0.2256]], "relaxed_in": "r²SCAN+rVV10", "starting_structure": "a calculated one from the Materials Cloud three-dimensional crystals database, as copied in the data set Massive Atomic Diversity"}, "values": {"filled_shells": {"Ga 4s": {"electrons_per_atom": 1.0, "centre_eV": -6.89, "lower_mark_eV": -13.5, "upper_mark_eV": -3.5}, "Ga 4p": {"electrons_per_atom": 1.7, "centre_eV": null, "lower_mark_eV": null, "upper_mark_eV": -1.6}, "S 3p": {"electrons_per_atom": 4.5, "centre_eV": -2.42, "lower_mark_eV": -5.8, "upper_mark_eV": -0.5}}, "shares_within_0.3_eV_of_the_valence_band_top_percent": {"S 3p": 97, "Ga 4p": 1, "the rest": 2}, "shares_within_0.3_eV_of_the_conduction_band_bottom_percent": {"Ga 4s": 41, "S 3p": 30, "Ga 4p": 22, "the rest": 7}, "shares_of_the_highest_filled_state_percent": {"S 3p": 98, "Ga 4p": 1, "the rest": 2}, "shares_of_the_lowest_empty_state_percent": {"Ga 4s": 44, "S 3p": 27, "Ga 4p": 23, "the rest": 7}}, "ground_state": {"method": "r²SCAN+rVV10", "program": "our DFT code", "energy_above_hull_meV_per_atom": 144, "magnetic_order": "none"}, "notes_on_the_results": {"notes": ["Part of Ga 4p lies far down, among the s bands, which pull its lower mark down to −13.3 eV, and can pull its centre too, which comes out at −6.26 eV, so neither is given as a value.", "The remaining notes are on the crystal's structure and ground state.", "The crystal lies 144 meV per atom above another structure of this formula, a measured one (COD 8101056) in space group Cc.", "At its size, the gap in r²SCAN+rVV10 is typically 20 to 40% too narrow, by our tests, and can be under half the real one."]}, "run_times": {"this_property": ["Our DFT code, r²SCAN+rVV10 single point with density of states (5 atoms, 10×10×10 k-mesh, 18×18×18 k-mesh for the density of states): 12 s on 16 vCPUs (AMD EPYC)."]}}